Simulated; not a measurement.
{"material": "A free film of monoclinic (P2₁/c) Hf0.5Zr0.5O2 with (-101) faces, 8 layers of cations thick, at its crystal's own lattice, with 1 × (3 O replaced by 2 N) on each face of the cell", "series": ["A free film of monoclinic (P2₁/c) Hf0.5Zr0.5O2 with (-101) faces, 8 layers of cations thick, at its crystal's own lattice, with both faces ended alike. What changes is the ending.", "A free film of a compound in the phase monoclinic (P2₁/c) with (-101) faces, 8 layers of cations thick, at its crystal's own lattice, with 1 × (3 O replaced by 2 N) on each face of the cell. What changes is the compound.", "A free film of Hf0.5Zr0.5O2 with faces that come from the fluorite cube's {110}, 8 layers of cations thick, at its crystal's own lattice, with 1 × (3 O replaced by 2 N) on each face of the cell. What changes is the phase and its face."], "method": "Plane-wave PAW DFT in VASP 6.6.1, with static nuclei and a 600 eV cutoff, on a neutral periodic film of Hf8Zr8O26N4 with 14 Å of vacuum and a dipole correction. It was cut from the crystal's r²SCAN+rVV10 structure (indexed on a cell of 5.107, 5.209 and 5.268 Å at 90.0°, 99.2° and 90.0°), with a face of 5.209 × 6.726 Å at 90.0°. Hf and Zr fill alternate planes, which cross the film. Energies are on a 2×1 k-mesh that is shifted off Γ. Levels are on a 2×2 one with Γ, which can miss a band's edge, and so are HSE06's energies, as differences from r²SCAN+rVV10's. One-shot HSE06 is HSE06's energy and levels on r²SCAN+rVV10's orbitals, without self-consistency. There is no vibrational energy, substrate or electrode. The learned potential PET-MAD, with an electrostatic term of ours, relaxed 1040 arrangements of a face on 2 cuts of the crystal, with the inside held, and then 38 whole films. With its steps, r²SCAN+rVV10 relaxed 2 structures, and this is the lowest that keeps the phase. The others ended +0.22 eV from it. No larger cell was searched, and no other phase unless the film fell into it. Every atom was free, with no symmetry. The other functionals' values are single points on that structure and on its crystal's. By our own marks, a film keeps its phase if at most a twentieth of its middle layers' bonds break, as few are new, and as vectors they lie within 0.42 Å of the crystal's on average. A bond that moves by over 1.2 Å counts as broken.", "known_errors": ["We have no measured energy for this sort of ending.", "The crystals' ionisation energies in HSE06, one-shot or self-consistent, against 9 from photoemission on oxides and GaN: 7% off on average (our mark is 10%), and 3 are too large in size; the changes between them are 71% off (mark 50%), and 24 of 27 go the right way. This missed our marks.", "A search with twice the effort, from another seed, found a lower form, by over 0.02 J/m², in 3 of 34 films with an ending or moved ions that keep their phase. The largest gain was 0.09 J/m², or 8% of their mean surface energy.", "The records give the forms so found, but a film with no such start may have missed as much.", "In PBEsol, Quantum ESPRESSO's energies for each area differ from VASP's by 1.1% on average, in 82 of our bare films.", "On average over the 306 of our bare Hf0.5Zr0.5O2 films that had both, one-shot HSE06 differs from self-consistent HSE06 by 0.2% in the energy for each area, +0.05 eV (+0.6%) in the ionisation energy and +0.13 eV (+2.4%) in the gap."], "thickness_at_the_crystal's_density_nm": 1.58, "r²SCAN+rVV10_phase": "Of the 78 bonds that its middle has as cut, it has broken 0, and it has made 2 new. As vectors they lie 0.26 Å from the crystal's. The coordination there is 6.8. So it keeps its phase.", "energies": {"about": "The film's energy over that of its crystal and the gases, for the area of its two faces, so it's their mean. The cell takes up 4 NH3 and gives off 6 H2O, as free molecules at 0 K.", "surface_energy_J_per_m2": {"r²SCAN+rVV10": 3.864, "r²SCAN": 3.585, "PBEsol": 3.25, "LDA": 3.668, "one-shot HSE06": 3.225, "HSE06": 3.222, "spread_as_percent_of_the_main_value": 17}, "the_compound's_usual_phase": "monoclinic (P2₁/c)", "the_film's_energy_over_that_phase's_crystal_and_the_gases_meV_per_cation": {"r²SCAN+rVV10": 1056.3, "r²SCAN": 979.8, "PBEsol": 888.4, "LDA": 1002.5, "one-shot HSE06": 881.5, "HSE06": 880.7}, "coverage": "2.85 × (3 O replaced by 2 N) per nm²", "energy_of_the_change_from_the_bare_film_eV": {"for": "each (3 O replaced by 2 N)", "r²SCAN+rVV10": 4.675, "r²SCAN": 4.498, "PBEsol": 4.039, "LDA": 4.569, "one-shot HSE06": 3.959, "HSE06": 3.961, "methods_agree_on_the_sign": "yes"}}, "r²SCAN+rVV10_stress": {"about": "The film's stress beyond its crystal's, as the mean of its two faces. It's positive where a face would shrink, and x is along the cell's first axis.", "surface_stress_N_per_m": {"xx": -0.34, "yy": 0.28, "xy": 0.0}}, "levels_eV": {"the_top's_vacuum_over_the_bottom's": {"r²SCAN+rVV10": -0.01, "r²SCAN": -0.01, "PBEsol": -0.01, "LDA": -0.01, "HSE06": -0.01}, "about_the_edges": "Against the vacuum beside each face. The film's own edges are its last filled and first empty levels, wherever in the film they lie. The crystal's edges are those of the bulk, placed by the mean potential at the middle layers' cations, so they leave out surface states and confinement.", "the_film's_own_edges": {"r²SCAN+rVV10": {"top": {"ionisation_energy": 6.4, "electron_affinity": 2.52}, "bottom": {"ionisation_energy": 6.4, "electron_affinity": 2.53}, "gap": 3.87}, "one-shot HSE06": {"top": {"ionisation_energy": 6.99, "electron_affinity": 2.07}, "bottom": {"ionisation_energy": 6.99, "electron_affinity": 2.07}, "gap": 4.92}, "HSE06": {"top": {"ionisation_energy": 6.97, "electron_affinity": 2.11}, "bottom": {"ionisation_energy": 6.98, "electron_affinity": 2.12}, "gap": 4.86}}, "the_crystal's_edges": {"r²SCAN+rVV10": {"top": {"ionisation_energy": 6.97, "electron_affinity": 2.71}, "bottom": {"ionisation_energy": 6.98, "electron_affinity": 2.71}, "gap": 4.27}, "one-shot HSE06": {"top": {"ionisation_energy": 7.71, "electron_affinity": 2.26}, "bottom": {"ionisation_energy": 7.71, "electron_affinity": 2.27}, "gap": 5.45}, "HSE06": {"top": {"ionisation_energy": 7.67, "electron_affinity": 2.31}, "bottom": {"ionisation_energy": 7.67, "electron_affinity": 2.32}, "gap": 5.35}}, "change_in_the_crystal's_ionisation_energy_from_the_bare_film_as_the_faces'_mean": {"r²SCAN+rVV10": 0.28, "one-shot HSE06": 0.27, "HSE06": 0.3, "methods_agree_on_the_sign": "yes"}}, "r²SCAN+rVV10_structure": {"about": "Coordinations are Hoppe's effective ones, with their weighted bond lengths. An anion's charge is Bader's, with its hydrogens'. A face's anions are those down to 1.2 Å under its outer layer of cations.", "space_group_within_0.05_A": "P2_1", "its_cut_leaves_two_like_faces": true, "the_crystal": {"coordination": 6.7, "bond_A": 2.134, "bader_charge_e": 2.66, "anions": ["4 O on 3 cations at 2.09 Å, -1.31 e", "4 O on 4 cations at 2.20 Å, -1.36 e"]}, "layers_of_cations_from_the_top": {"coordination": [4.9, 6.3, 6.8, 6.8, 6.8, 6.8, 6.3, 4.9], "bond_A": [2.046, 2.147, 2.163, 2.138, 2.138, 2.163, 2.147, 2.046], "bader_charge_e": [2.5, 2.55, 2.63, 2.67, 2.67, 2.63, 2.55, 2.5]}, "spacings_between_them_A": [1.609, 1.915, 2.066, 1.965, 2.066, 1.916, 1.609], "their_changes_from_the_crystal's_percent": [-18.7, -2.8, 4.4, -0.3, 4.4, -2.8, -18.7], "each_face's_anions_and_any_foreign_ones_inside": {"top": ["1 O on 2 cations at 1.98 Å, -1.30 e", "3 O on 3 cations at 2.09 Å, -1.30 e"], "bottom": ["1 O on 2 cations at 1.98 Å, -1.30 e", "3 O on 3 cations at 2.09 Å, -1.30 e"], "inside": ["4 N on 4 cations at 2.16 Å, -1.72 e"]}, "cell_A": [[5.209, 0.0, 0.0], [0.0, 6.726, 0.0], [0.0, 0.0, 28.8]], "fractional_positions": {"O": "0.4021 0.6095 0.7573; 0.2345 0.0958 0.7445; 0.7179 0.1129 0.7398; 0.8257 0.7903 0.7007; 0.7485 0.3923 0.6781; 0.7141 0.0707 0.6304; 0.7529 0.6427 0.6072; 0.2586 0.5849 0.5971; 0.2949 0.1500 0.5819; 0.8018 0.3287 0.5604; 0.7548 0.9065 0.5381; 0.2477 0.8448 0.5307; 0.1911 0.4107 0.5091; 0.6912 0.5937 0.4909; 0.7477 0.1593 0.4693; 0.2549 0.0978 0.4619; 0.3016 0.6756 0.4396; 0.7945 0.8541 0.4180; 0.7582 0.4192 0.4029; 0.2527 0.3614 0.3928; 0.2137 0.9332 0.3696; 0.2479 0.6115 0.3219; 0.3249 0.2135 0.2993; 0.2173 0.8906 0.2602; 0.7340 0.9081 0.2555; 0.9011 0.3941 0.2427", "Zr": "0.4639 0.3423 0.7298; 0.9803 0.0972 0.6862; 0.4644 0.8741 0.5970; 0.9607 0.6137 0.5422; 0.4606 0.3907 0.4578; 0.9642 0.1299 0.4030; 0.4796 0.9063 0.3138; 0.9631 0.6613 0.2701", "Hf": "0.4794 0.8645 0.7266; 0.0330 0.6066 0.6585; 0.5384 0.3503 0.6147; 0.0377 0.1296 0.5260; 0.5377 0.8748 0.4740; 0.0381 0.6538 0.3853; 0.5325 0.3972 0.3415; 0.9789 0.1391 0.2734", "N": "0.2457 0.3462 0.6716; 0.2772 0.8619 0.6646; 0.7767 0.1419 0.3354; 0.7449 0.6576 0.3284"}}, "run_times": ["a crystal's r²SCAN+rVV10 relaxation in VASP, with steps from PET-MAD, 5 runs (12 to 24 atoms): 246 to 776 s each on 16 vCPUs (AMD EPYC, Intel Xeon).", "a search of the faces with the learned potential PET-MAD, 6 runs (46 to 48 atoms): 113 to 491 s each on 16 vCPUs (AMD EPYC, Intel Xeon).", "a film's r²SCAN+rVV10 relaxation in VASP, with steps from PET-MAD, 8 runs (46 to 48 atoms): 344 to 1,293 s each on 16 vCPUs (AMD EPYC, Intel Xeon).", "relaxations with the learned potential PET-MAD, 2 runs (46 to 48 atoms): 29 to 52 s each on 8 vCPUs (AMD EPYC).", "a film's single points in VASP, in r²SCAN+rVV10, r²SCAN, PBEsol and the LDA, with Bader's charges by critic2, 2 runs (46 to 48 atoms): 437 to 948 s each on 16 vCPUs (AMD EPYC, Intel Xeon).", "a film's one-shot HSE06 single point in VASP, after one in r²SCAN+rVV10, 2 runs (46 to 48 atoms): 672 to 715 s each on 16 vCPUs (AMD EPYC).", "a film's HSE06 single point in VASP, after one in r²SCAN+rVV10, 2 runs (46 to 48 atoms): 4,387 to 4,838 s each on 32 vCPUs (AMD EPYC, Intel Xeon).", "a crystal's single points in VASP, in r²SCAN+rVV10, r²SCAN, PBEsol and the LDA, with Bader's charges by critic2 (12 atoms): 119 s on 8 vCPUs (Intel Xeon).", "a crystal's one-shot HSE06 single point in VASP, after one in r²SCAN+rVV10, 2 runs (12 atoms): 100 to 210 s each on 8 vCPUs (AMD EPYC, Intel Xeon).", "a crystal's HSE06 single point in VASP, after one in r²SCAN+rVV10 (12 atoms): 904 s on 16 vCPUs (AMD EPYC).", "a crystal's single points in VASP, in r²SCAN+rVV10, r²SCAN, PBEsol and the LDA, with Bader's charges by critic2 (12 atoms): 322 s on 16 vCPUs (AMD EPYC).", "a crystal's HSE06 single point in VASP, after one in r²SCAN+rVV10 (12 atoms): 929 s on 32 vCPUs (AMD EPYC).", "a molecule's r²SCAN+rVV10 relaxation in VASP, and its single points in the other functionals, 2 runs (3 to 4 atoms): 344 to 457 s each on 16 vCPUs (AMD EPYC, Intel Xeon)."]}